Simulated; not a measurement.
{"formula": "Ti4InSiN2", "space_group": "P-6m2", "property": "orbital make-up of the electronic states", "method": {"name": "r²SCAN, with Löwdin's projections of the states", "program": "our DFT code", "known_error": "In our tests on 61 crystals, our DFT code and VASP agreed within 0.05 eV on a centre and 1 point on a share nine times in ten, but another choice of orbitals often changes a share by 10 to 60% of itself, and typically moves a centre by 0.1 eV, or by 0.3 for an early metal's d and 0.7 for a metal's p."}, "notes": ["Our DFT code projects the states on free atoms' orbitals, made orthogonal by Löwdin's method, and our own script averages over energy, so counts and shares are approximate.", "A shell's centre is the mean energy of the middle 80% of its filled states, over all its element's atoms, and its marks are the means around their 10% and 90% points. Its count includes its share of the bonds, so a formally empty shell has one too.", "What a shell has below the lowest energy that is counted, as in the 2s bands of N, O and F, is left out, so its count can be short.", "Energies are from the Fermi level, and states are counted down to −12 eV, or −17 for In 5s. A shell may have gaps between its marks, so its centre is a mean and needn't be a level. Weight in a distant band can pull a mark far out, and the centre too.", "Densities of states are of both spins, and are converged to about 5%, except beside narrow peaks and in dips. Those at the Fermi level are averaged over about 0.1 eV, so beside a steep edge they take in its tail.", "The rest of the states lies in shells that aren't named, such as most elements' outer s, or in no orbital, as between the atoms. Most metals' empty p shells aren't projected on, so their neighbours' counts and shares take in part of that weight.", "These states are calculated without spin–orbit coupling, which would split In 5p."], "structure": {"cell": {"a": 3.036, "c": 13.333}, "sites": [["Ti", "2g", 0, 0, 0.3511], ["Ti", "2h", "1/3", "2/3", 0.1801], ["In", "1a", 0, 0, 0], ["Si", "1d", "1/3", "2/3", 0.5], ["N", "2i", "2/3", "1/3", 0.2629]], "relaxed_in": "r²SCAN", "starting_structure": "a calculated one from the Open Quantum Materials Database"}, "values": {"filled_shells": {"Ti 3d": {"electrons_per_atom": 2.8, "centre_eV": -2.76, "lower_mark_eV": -6.3, "upper_mark_eV": -0.4}, "In 5s": {"electrons_per_atom": 1.1, "centre_eV": -6.03, "lower_mark_eV": -9.4, "upper_mark_eV": -2.3}, "In 5p": {"electrons_per_atom": 2.3, "centre_eV": -3.4, "lower_mark_eV": -7.7, "upper_mark_eV": -1.3}, "Si 3p": {"electrons_per_atom": 2.9, "centre_eV": -3.7, "lower_mark_eV": -7.8, "upper_mark_eV": -1.6}, "N 2p": {"electrons_per_atom": 4.1, "centre_eV": -5.7, "lower_mark_eV": -6.8, "upper_mark_eV": -4.7}}, "states_at_the_fermi_level_per_eV_per_atom": 0.52, "mean_states_per_eV_per_atom_in_ranges_from_the_fermi_level": {"−1.5 to 0 eV": 0.38, "−0.3 to 0 eV": 0.4, "0 to 0.3 eV": 0.6, "0 to 1.5 eV": 0.72}, "shares_at_the_fermi_level_percent": {"Ti 3d": 85, "Si 3p": 5, "In 5p": 3, "N 2p": 2, "the rest": 4}, "states_at_the_fermi_level_per_eV_per_atom_of_its_element": {"Ti 3d": 0.9, "In 5s": 0.008, "In 5p": 0.13, "Si 3p": 0.21, "N 2p": 0.048}}, "ground_state": {"method": "r²SCAN", "program": "our DFT code", "energy_above_hull_meV_per_atom": 57, "magnetic_order": "none"}, "notes_on_the_results": {"notes": ["Within 1.5 eV of the Fermi level the density of states, per eV and atom and averaged over about 0.1 eV, is highest (1.03) at the upper end of that range. Within 1.5 eV of the Fermi level it is lowest (0.30) at −0.85 eV."]}, "run_times": {"this_property": ["Our DFT code, r²SCAN single point with density of states (8 atoms, 507 k-points, 3,125-point k-mesh for the density of states): 38 s on 4 vCPUs (AMD EPYC)."]}}